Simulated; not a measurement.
{"formula": "CaMnOSe", "space_group": "Pnma", "property": "magnetic ground state among collinear orders", "method": {"name": "r²SCAN", "program": "dft", "known_error": "On insulators without a U in our tests, it told rightly whether a magnet has a net moment or is an antiferromagnet in 124 of 135, missed measured ordered moments by 0.4 μB on average, and gave an order to 9 of 22 that really have none. Its competing phases and elements may have used any of our builds. Put on one zero, their energies agreed within 0.13 meV per atom in nine of ten, but about one magnetic run in fifty ended in another state."}, "notes": ["The moments are spins alone, and a site's is that within a sphere whose radius is about 0.4 of its atom's shortest bond."], "caution": "Some of these results are doubtful; see the notes after them.", "values": {"magnetic_order": "antiferromagnetic", "kind_of_order_is_decided_in_this_method": true, "net_moment_μB_per_formula_unit": 0.0, "site_moments_μB": {"Mn": [3.73, -3.73]}, "list_of_orders": [{"order": "the ground state's order (spins opposed in all of the Mn–Mn pairs at 3.30 Å, all at 3.89 Å, half at 5.96 Å and none at 6.01 Å)", "energy_meV_per_magnetic_atom": -137}, {"order": "spins opposed in all of the Mn–Mn pairs at 3.30 Å, none at 3.89 Å, all at 5.96 Å and none at 6.01 Å", "energy_meV_per_magnetic_atom": -95}, {"order": "spins opposed in all of the Mn–Mn pairs at 3.30 Å, none at 3.89 Å, none at 5.96 Å and none at 6.01 Å", "energy_meV_per_magnetic_atom": -94}, {"order": "spins opposed in half of the Mn–Mn pairs at 3.30 Å, all at 3.89 Å, half at 5.96 Å and all at 6.01 Å", "energy_meV_per_magnetic_atom": -93}, {"order": "parallel spins", "energy_meV_per_magnetic_atom": 0}]}, "structure": {"cell": {"a": 5.948, "b": 3.881, "c": 13.531}, "sites": [["Ca", "4c", 0.2455, 0.25, 0.0872], ["Mn", "4c", 0.1339, 0.25, 0.7996], ["O", "4c", 0.3047, 0.25, 0.6763], ["Se", "4c", 0.2407, 0.25, 0.4121]], "relaxed_in": "r²SCAN", "starting_structure": "a calculated one from the Open Quantum Materials Database"}, "ground_state": {"method": "r²SCAN", "program": "dft", "energy_above_hull_meV_per_atom": 0}, "notes_on_the_results": {"notes": ["By their coarse meshes of k-points, the list's energies can be several meV off.", "Spins are opposed in all of the Mn–Mn pairs at 3.26 Å and in all at 3.88 Å.", "This is the lowest state found from ten collinear starts. The list's distances and energies, per Mn, are from rougher runs with fewer k-points, on the structure relaxed from parallel spins. With the two compared states relaxed and with the full k-points, this state lies 146 meV per Mn below parallel spins. The list leaves out further states, from −50 up.", "Without a U, the gap in r²SCAN of a compound with moments on an open d shell can be several times too narrow."]}}